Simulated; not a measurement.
{"formula": "MgGe4V2O12", "space_group": "P1", "property": "electric field gradients and quadrupole couplings", "method": {"name": "r²SCAN+U (U = 1 eV on V)", "program": "dft", "known_error": "In our tests on 74 crystals, none a known magnet or with a U, 83 quadrupole couplings lay typically 10% from the measured ones, but small ones can be far off, and in four salts with nearly degenerate d orbitals Fe's Mössbauer splittings were mostly 1.6 to 3 times too large."}, "notes": ["The gradients are for atoms at rest. Vzz is the tensor's principal value of largest size. A coupling is the size of eQVzz/h, for the isotope's tabulated quadrupole moment Q (Stone, IAEA, INDC(NDS)-0833, 2021). A site's number counts its element's sites in the structure's order.", "The gradients are those of the magnetic state, whose order, uneven filling of the orbitals or slight distortion can give a site a gradient or an asymmetry that the structure's symmetry forbids. Where it makes a site's atoms differ, the largest is given. An NQR line leaves out the hyperfine field of that order, which would split it.", "The remaining notes are on the crystal's structure and ground state.", "In our tests on oxides, the gap in r²SCAN with a U missed measured ones by 0.5 eV on average, and was about as often too wide as too narrow.", "r²SCAN+U can choose the wrong magnetic order, or give one to a crystal that really has none.", "With a U, an order of the d orbitals can distort a crystal far more than it really does."], "caution": "Some of these results are doubtful; see the notes after them.", "structure": {"cell": {"a": 5.447, "b": 6.728, "c": 6.856, "alpha": 79.92, "beta": 73.41, "gamma": 72.31}, "sites": [["Mg", "1a", 0, 0, 0], ["Ge", "1a", 0.015, 0.5361, 0.8825], ["Ge", "1a", 0.5063, 0.3515, 0.0747], ["Ge", "1a", 0.5114, 0.9056, 0.6636], ["Ge", "1a", 0.9801, 0.1095, 0.4798], ["V", "1a", 0.4961, 0.8162, 0.187], ["V", "1a", 0.9892, 0.6307, 0.3668], ["O", "1a", 0.0114, 0.3475, 0.3502], ["O", "1a", 0.0859, 0.9258, 0.2951], ["O", "1a", 0.1583, 0.0299, 0.6712], ["O", "1a", 0.3501, 0.4173, 0.8725], ["O", "1a", 0.3938, 0.544, 0.2454], ["O", "1a", 0.4079, 0.8481, 0.9273], ["O", "1a", 0.583, 0.084, 0.1442], ["O", "1a", 0.6043, 0.7594, 0.451], ["O", "1a", 0.6507, 0.1177, 0.6049], ["O", "1a", 0.8545, 0.332, 0.9607], ["O", "1a", 0.9045, 0.7121, 0.0718], ["O", "1a", 0.9379, 0.6733, 0.6617]], "relaxed_in": "r²SCAN+U (U = 1 eV on V)", "starting_structure": "a calculated one from the Materials Project"}, "values": {"sites": {"Mg": {"Vzz_1e21_V_per_m2": 1.46, "asymmetry": 0.54, "isotope": "25Mg", "quadrupole_coupling_size_MHz": 7.03, "highest_NQR_line_MHz": 2.01}, "Ge1": {"Vzz_1e21_V_per_m2": -6.86, "asymmetry": 0.22, "isotope": "73Ge", "quadrupole_coupling_size_MHz": 32.5, "highest_NQR_line_MHz": 5.4}, "Ge2": {"Vzz_1e21_V_per_m2": 9.79, "asymmetry": 0.82, "isotope": "73Ge", "quadrupole_coupling_size_MHz": 46.4, "highest_NQR_line_MHz": 7.3}, "Ge3": {"Vzz_1e21_V_per_m2": 12.0, "asymmetry": 0.66, "isotope": "73Ge", "quadrupole_coupling_size_MHz": 56.8, "highest_NQR_line_MHz": 9.12}, "Ge4": {"Vzz_1e21_V_per_m2": -4.87, "asymmetry": 0.41, "isotope": "73Ge", "quadrupole_coupling_size_MHz": 23.1, "highest_NQR_line_MHz": 3.79}, "V1": {"Vzz_1e21_V_per_m2": -7.34, "asymmetry": 0.2, "Vzz_axis": "towards a neighbouring O", "isotope": "51V", "quadrupole_coupling_size_MHz": 9.23, "highest_NQR_line_MHz": 1.97}, "V2": {"Vzz_1e21_V_per_m2": -8.23, "asymmetry": 0.17, "Vzz_axis": "towards a neighbouring O", "isotope": "51V", "quadrupole_coupling_size_MHz": 10.3, "highest_NQR_line_MHz": 2.21}, "O1": {"Vzz_1e21_V_per_m2": 9.91, "asymmetry": 0.19, "isotope": "17O", "quadrupole_coupling_size_MHz": 6.13, "highest_NQR_line_MHz": 1.83}, "O2": {"Vzz_1e21_V_per_m2": 7.41, "asymmetry": 0.29, "isotope": "17O", "quadrupole_coupling_size_MHz": 4.59, "highest_NQR_line_MHz": 1.35}, "O3": {"Vzz_1e21_V_per_m2": 10.2, "asymmetry": 0.86, "isotope": "17O", "quadrupole_coupling_size_MHz": 6.32, "highest_NQR_line_MHz": 1.71}, "O4": {"Vzz_1e21_V_per_m2": 12.5, "asymmetry": 0.54, "isotope": "17O", "quadrupole_coupling_size_MHz": 7.71, "highest_NQR_line_MHz": 2.2}, "O5": {"Vzz_1e21_V_per_m2": 9.64, "asymmetry": 0.52, "isotope": "17O", "quadrupole_coupling_size_MHz": 5.97, "highest_NQR_line_MHz": 1.71}, "O6": {"Vzz_1e21_V_per_m2": 9.94, "asymmetry": 0.07, "isotope": "17O", "quadrupole_coupling_size_MHz": 6.15, "highest_NQR_line_MHz": 1.84}, "O7": {"Vzz_1e21_V_per_m2": 9.94, "asymmetry": 0.11, "isotope": "17O", "quadrupole_coupling_size_MHz": 6.15, "highest_NQR_line_MHz": 1.84}, "O8": {"Vzz_1e21_V_per_m2": 8.8, "asymmetry": 0.27, "isotope": "17O", "quadrupole_coupling_size_MHz": 5.45, "highest_NQR_line_MHz": 1.61}, "O9": {"Vzz_1e21_V_per_m2": 11.9, "asymmetry": 0.54, "isotope": "17O", "quadrupole_coupling_size_MHz": 7.34, "highest_NQR_line_MHz": 2.1}, "O10": {"Vzz_1e21_V_per_m2": -9.82, "asymmetry": 0.99, "isotope": "17O", "quadrupole_coupling_size_MHz": 6.08, "highest_NQR_line_MHz": 1.61}, "O11": {"Vzz_1e21_V_per_m2": 7.37, "asymmetry": 0.21, "isotope": "17O", "quadrupole_coupling_size_MHz": 4.56, "highest_NQR_line_MHz": 1.36}, "O12": {"Vzz_1e21_V_per_m2": 9.99, "asymmetry": 0.68, "isotope": "17O", "quadrupole_coupling_size_MHz": 6.18, "highest_NQR_line_MHz": 1.73}}}, "ground_state": {"method": "r²SCAN+U", "program": "dft", "energy_above_hull_meV_per_atom": 43, "magnetic_order": "antiferromagnetic"}, "notes_on_the_results": {"notes": ["By Löwdin's projections, V1's d orbitals hold 3.24 electrons, and dxy + dx²−y² − (dxz + dyz)/2 − dz² is −0.68, with z along the axis of Vzz; V2's d orbitals hold 3.21 electrons, and dxy + dx²−y² − (dxz + dyz)/2 − dz² is −0.59, with z along the axis of Vzz. These counts move charge from anions to cations, so they compare only between sites with like neighbours, and to about 0.03 electron. A positive imbalance makes Vzz more positive, but uneven p orbitals, which aren't counted, often outweigh it.", "Where the asymmetry is near 1, Vzz's sign and axis say little.", "The remaining notes are on the crystal's structure and ground state.", "The crystal's relaxation began in space group C2 with 19 atoms in the primitive cell, and didn't keep that symmetry.", "The electrons with a U may settle in several states, and this is the lowest that a search found in this cell."]}, "run_times": {"this_property": ["r²SCAN+U single point with electric field gradients (38 atoms, 100 k-points, spin-polarised): 3.0 min on 16 vCPUs (AMD EPYC).", "r²SCAN+U single point (38 atoms, 100 k-points, spin-polarised): 3.7 min on 16 vCPUs (AMD EPYC).", "Together these used 1.8 vCPU-hours."]}}